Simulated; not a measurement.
{"formula": "WBe22", "space_group": "Fd-3m", "property": "surface energy and work function", "of": {"face": "(1 1 0)", "terminations": ["half a plane of Be, with 2 Be at 0.12 Å and 2 Be at 0.23 Å beneath it as cut", "half a plane of Be, with 5 Be at 0.84 Å beneath it as cut"]}, "method": {"name": "r²SCAN on a slab", "program": "dft", "known_error": "In our r²SCAN tests, work functions were 0.2 eV too low on average and up to 0.7 (37 faces of 16 crystals), and five elements' mean surface energies within 21% of measurement; compounds' are untested."}, "notes": ["The surface stress is rough: in our test on one face of a metal, it went from 0.8 to 1.9 N/m with the mesh and the thickness.", "The cut leaves half of one plane on each side, and a face that ends in a whole plane can have very different values.", "The cut breaks 76.3 Be–Be (2.05 to 2.46 Å) and 8.5 W–Be (2.50 to 2.53 Å) bonds per nm², for the two new faces together.", "The slab's two sides differ, so its energy and stress are their means, and any pair of numbers is in the order of the terminations.", "The slab is bare and stoichiometric. A learned potential (PET-OMat) chose its cut and starting positions, from which r²SCAN relaxed it, with its middle held. A reconstruction may have been missed, and no other thickness was tried.", "The values leave out spin–orbit coupling."], "caution": "Some of these results are doubtful; see the notes after them.", "values": {"mean_surface_energy_J_per_m2": 2.49, "work_function_eV": [4.68, 4.41], "mean_tensile_surface_stress_averaged_over_directions_N_per_m": 2.0, "outer_atoms_move_out_from_slab_middle_A": [{"Be": -0.55}, {"Be": -0.18}]}, "structure": {"origin_choice": 2, "cell": {"a": 11.554}, "sites": [["W", "8a", 0.125, 0.125, 0.125], ["Be", "16c", 0, 0, 0], ["Be", "16d", 0.5, 0.5, 0.5], ["Be", "48f", 0.4904, 0.125, 0.125], ["Be", "96g", 0.0598, 0.0598, 0.3238]], "relaxed_in": "r²SCAN", "starting_structure": "a calculated one from the Materials Project", "slab": {"atoms": 138, "thickness_A": 12.3, "surface_cell": {"a": 8.17, "b": 11.55, "gamma": 90.0}}}, "ground_state": {"method": "r²SCAN", "program": "dft", "energy_above_hull_meV_per_atom": 19, "magnetic_order": "none"}, "notes_on_the_results": {"notes": ["Relaxing forms new Be–Be bonds of 2.26 Å in place of severed ones.", "It moves Be atoms by up to 1.1 Å, so the values are of a face that has rearranged, and may no longer end as it was cut.", "Another cut of this face gives 2.53 J/m², as the mean of its two sides.", "Another cut of this face gives 2.57 J/m²."]}, "run_times": {"this_property": ["The learned potential PET-OMat, first guess at the structure, which DFT may not use (46 atoms): 9 s on 4 vCPUs (AMD EPYC).", "The learned potential PET-OMat, screening and relaxations of candidate slabs, 5 runs: from 14 s (at most 112 atoms) to 4.1 min (at most 200 atoms, 4 faces) on 16 vCPUs, summing to 10 min.", "r²SCAN relaxation in a fixed cell, 6 runs (cell with vacuum): from 45 s (92 atoms, 25 k-points, 5 steps) to 2.8 min (138 atoms, 20 k-points, 6 steps) on 16 vCPUs (Intel Xeon), summing to 8.4 min.", "r²SCAN single point, 9 runs: from 40 s to 2.2 min (both of those: 138 atoms, 35 k-points, cell with vacuum) on 16 vCPUs, summing to 11 min.", "Together these used 7.9 vCPU-hours.", "These runs were for 6 cuts of its faces together."]}}